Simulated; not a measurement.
{"property": "the formation energy and dipole of a step, from a vicinal face", "crystal": "fcc Rh", "terrace": "(110)", "step": "the step along [1-10]", "vicinal_face": "(7 7 -1)", "PBEsol_sizes_ang": {"terraces' width": 13.21, "step's period": 2.67, "step's height": 1.33}, "series": ["The step along [1-10] on Rh(110), by the terraces' width", "The step along [1-10] between (110) terraces, on the (7 7 -1) faces of fcc crystals, by the crystal"], "method": "Plane-wave PAW DFT in VASP 6.6.1, in r²SCAN+rVV10, PBEsol, RPBE and LDA, with the dataset Rh (made for PBE), a cutoff of 400 eV and 0.3 eV of first-order Methfessel–Paxton smearing, from which the energies are extrapolated to none. In rVV10, b is 11.95. PBEsol relaxed the atoms, keeping their symmetry, until no force passed 0.008 eV/Å, with rough real-space projectors and 24 k-points in the whole zone. Each method's energy is a single point on that structure, stretched to the method's own bulk lattice, on 125 k-points in PBEsol and as dense a mesh in the others. Each slab's energy includes a small correction for the truncation of its Ewald sum. The runs have no spin. There is no spin–orbit, zero-point or thermal term. No reconstruction was tried, though some real faces and edges have one.", "definitions": "A vicinal face is a regular staircase of terraces and steps, each one layer high. The step's energy is the face's energy less that of its terraces, for each period or length of step, so it includes the steps' interaction at this spacing. The terraces' part is read from a straight line through the energies of relaxed flat slabs of 6 to 19 layers, whose single points have 1080 k-points, at as many Rh atoms for the area projected on the terrace. That fit, and the mean that gives the terrace's work function, weight the thicker slabs more. The dipole is the fall in the work function from the flat terrace's, times the face's area for each period of step and the vacuum's permittivity, and is positive with its positive end outward. Each slab was cut from the bulk crystal with a centre of inversion, so that its two faces are alike, and no atom is held. Lengths are in Å, and atoms are listed from the outermost in. Neighbours are those within 3.20 Å as cut. An atom's move and the mean change in its distances to them are from the slab as cut. Its d centre is the mean energy of its filled d states, relative to the Fermi level.", "known_errors": "This method missed our check against 13 measured step energies, some of which are free energies at high temperature. r²SCAN+rVV10's median error was 17% (PBEsol 11%, LDA 14%, RPBE 41%), within our mark of 20%, but only 61% of clearly different pairs came in the right order, where we asked for 80%. Its eight values on Cu, Ag, Pt and Pb were all within 20%, and two on TiN(100) within 31%. On Nb(110) it was five times the measured value, whose surface probably held oxygen. Its dipoles were 28% under the measured one on Cu(111), and 76% under on Pt(111). In PBEsol tests, steps' energies on Cu(111), Cu(100), Ru(0001), Mo(110) and Ir(111) stayed within ±1.5% in slabs 16 to 24 Å thick. Al's were up to 17% higher at 18 Å than at 24 Å with a denser k-mesh and wider smearing, and their dipoles were up to 3.5 times as large, or of the other sign. From 24 to 36 Å, four of Al's then stayed within ±3%, though their dipoles still moved by 10 to 28%. One on Ir(110) varied by ±9% from 18 to 30 Å, one on Pb(100) by ±10% from 18 to 24 Å, and one on Pb(111) by ±13% from 18 to 36 Å. On wide terraces of Cu and Ag, a k-mesh 1.7 times as dense each way moved them by 1 to 3%. Relaxing in each method moved those on Cu, Ru, Mo and TiN(100) by at most 0.5%. None of 13 steps found a lower structure when shaken in a cell twice as long.", "step_energy_meV_per_period": {"r²SCAN+rVV10": 14, "PBEsol": 1, "RPBE": -5, "LDA": 1}, "step_energy_meV_per_ang": {"r²SCAN+rVV10": 5.2, "PBEsol": 0.6, "RPBE": -1.8, "LDA": 0.3}, "agreement": "Its sign is too close to tell in at least one method, which is within 10 meV of zero.", "changes_in_PBEsol's_energy_per_period_in_numerical_checks": {"a slab about 13 Å thick in place of 18": "+23 meV", "a k-mesh about 1.25 times as coarse each way": "-2 meV", "the two flat slabs of the nearest thicknesses in place of the line through all": "-1 meV"}, "trial_with_spin": "In r²SCAN+rVV10, on the relaxation's k-mesh and begun with 1 μB on each transition-metal atom, the thinner slab kept up to 0.69 μB on an atom, and changed in energy by -23 meV for each period of step, with its terrace and all that lies beneath.", "vicinal_face's_surface_energy_J_per_m2": {"r²SCAN+rVV10": 2.998, "PBEsol": 2.862, "RPBE": 2.13, "LDA": 3.072}, "vicinal_face's_work_function_eV": {"r²SCAN+rVV10": 4.7, "PBEsol": 4.76, "RPBE": 4.48, "LDA": 5.03}, "step_dipole_debye_per_period": {"r²SCAN+rVV10": -0.07, "PBEsol": -0.064, "RPBE": -0.069, "LDA": -0.061}, "change_in_PBEsol's_dipole_on_the_thinner_slab": "-0.045 debye (69%)", "in_PBEsol": {"missing_neighbours_per_period_beyond_the_terraces'": 0.0, "estimate_from_the_terrace's_energy_and_square_roots_of_neighbour_counts_meV_per_period": -35, "fall_in_the_step's_energy_by_relaxation_meV_per_period": 7, "slab": {"face": "(7 7 -1)", "atoms": {"Rh": 47}, "thickness_in_the_terrace's_layers": 13.4, "cell_ang": [[2.669, 0.0, 0.0], [1.334, 13.276, 0.0], [0.0, 0.0, 29.4]], "upper_face's_atoms_that_lack_neighbours": ["Rh at 2.67 6.73 23.28; 7 neighbours; moved by +0.00 +0.03 -0.14; bonds -2.0%; d centre -2.36 eV", "Rh at 2.67 2.96 22.92; 7 neighbours; moved by +0.00 +0.01 -0.12; bonds -2.1%; d centre -2.39 eV", "Rh at 1.33 12.48 22.55; 7 neighbours; moved by +0.00 +0.01 -0.11; bonds -2.1%; d centre -2.37 eV", "Rh at 1.33 8.71 22.24; 9 neighbours; moved by +0.00 -0.01 -0.05; bonds -1.2%; d centre -2.67 eV", "Rh at 1.33 4.96 21.93; 11 neighbours; moved by +0.00 -0.01 +0.02; bonds -0.6%; d centre -3.01 eV", "Rh at 1.33 1.20 21.56; 11 neighbours; moved by +0.00 +0.00 +0.03; bonds -0.6%; d centre -3.02 eV", "Rh at 2.67 10.71 21.20; 11 neighbours; moved by +0.00 -0.02 +0.05; bonds -0.2%; d centre -2.96 eV"]}}, "terrace's_surface_energy_J_per_m2": {"r²SCAN+rVV10": 3.007, "PBEsol": 2.876, "RPBE": 2.143, "LDA": 3.087}, "terrace's_work_function_eV": {"r²SCAN+rVV10": 4.63, "PBEsol": 4.69, "RPBE": 4.4, "LDA": 4.96}, "bulk_lattices_ang": {"r²SCAN+rVV10": {"a": 3.795}, "PBEsol": {"a": 3.774}, "RPBE": {"a": 3.848}, "LDA": {"a": 3.754}}, "doubts": ["Some of these results are doubtful; see the notes after them."], "notes_on_the_results": {"doubts": ["A numerical check moves PBEsol's 1 meV by 23 meV, so the values may be off by about as much.", "In r²SCAN+rVV10, spin lowers the thinner slab by 23 meV for each period of step, so that method's values, which are without spin, aren't of its lowest state. The other methods weren't tried with spin.", "The thinner slab moves PBEsol's dipole of -0.064 debye by 0.045, so the dipoles are only rough."]}, "run_times": ["r²SCAN+rVV10 fit of a bulk lattice, in VASP (1 atoms): 94 s on 16 vCPUs (AMD EPYC).", "PBEsol fit of a bulk lattice, in VASP (1 atoms): 28 s on 16 vCPUs (Intel Xeon).", "RPBE fit of a bulk lattice, in VASP (1 atoms): 28 s on 16 vCPUs (AMD EPYC).", "LDA fit of a bulk lattice, in VASP (1 atoms): 46 s on 16 vCPUs (AMD EPYC).", "PBEsol relaxation of a slab, in VASP, 2 runs (34 to 47 atoms): 611 to 648 s each on 32 vCPUs (AMD EPYC).", "r²SCAN+rVV10 single point of a slab, in VASP, 3 runs (34 to 47 atoms): 241 to 3,623 s each on 32 vCPUs (AMD EPYC).", "PBEsol relaxation of a slab, in VASP, 14 runs (6 to 19 atoms): 149 to 2,265 s each on 16 vCPUs (AMD EPYC, Intel Xeon).", "r²SCAN+rVV10 single point of a slab, in VASP, 14 runs (6 to 19 atoms): 503 to 4,604 s each on 16 vCPUs (AMD EPYC, Intel Xeon).", "PBEsol single point of a slab, in VASP, 3 runs (34 to 47 atoms): 864 to 1,867 s each on 32 vCPUs (AMD EPYC).", "PBEsol single point of a slab, in VASP, 14 runs (6 to 19 atoms): 206 to 2,287 s each on 16 vCPUs (AMD EPYC, Intel Xeon).", "RPBE single point of a slab, in VASP (47 atoms): 1,836 s on 32 vCPUs (AMD EPYC).", "RPBE single point of a slab, in VASP, 14 runs (6 to 19 atoms): 170 to 1,682 s each on 16 vCPUs (AMD EPYC).", "LDA single point of a slab, in VASP (47 atoms): 1,852 s on 32 vCPUs (Intel Xeon).", "LDA single point of a slab, in VASP, 14 runs (6 to 19 atoms): 179 to 2,414 s each on 16 vCPUs (AMD EPYC, Intel Xeon)."]}